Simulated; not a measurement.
{"formula": "ZrC5H5Br3", "space_group": "P-1", "property": "Seebeck coefficient against doping and temperature", "of": {"carriers": "holes"}, "method": {"name": "Boltzmann equation at a constant relaxation time, on HSE06's bands with spin–orbit coupling, as our own script fitted them to its levels and r²SCAN's", "program": "The DFT code and BoltzTraP2 26.3.1", "known_error": "In our only tests with gaps over 1 eV in r²SCAN, on three oxides and TiCoSb, whose gaps reach 2.2 eV, it fell short of all 14 measured coefficients, typically by a third. Our checks add no k-points between the lines that a note describes, so a value can occasionally be off by several times what they show, above all where many bands cross near an edge, as in a supercell."}, "notes": ["Each mass is that of one parabolic band with as many holes and the same conductivity or Seebeck coefficient.", "The values without an axis are for grains of all orientations side by side. In so low a symmetry the axes are the conductivity's principal ones, which are found anew at each doping and temperature.", "While one sign of carrier conducts, the coefficient depends on how the relaxation time changes with energy, and not on its length. The second set of values has scattering in proportion to the density of states, which in doped crystals missed measurements by more, nearly always falling short, and sometimes had the wrong sign.", "The highest power factor is sought among the dopings of 10¹⁷ to 10²¹ per cm³ that give the coefficient the carriers' own sign, and leave the Fermi level within 0.5 eV of the gap.", "Doping only moves the Fermi level in the static crystal's bands, which is crude at 10²¹ per cm³. Phonon drag and polarons are left out, and whether the crystal can be so doped or so heated isn't calculated.", "The remaining notes are on the crystal's structure and ground state.", "The gap in r²SCAN+rVV10 is typically 20 to 30% too narrow, by our tests."], "structure": {"cell": {"a": 6.6, "b": 7.124, "c": 9.042, "alpha": 100.47, "beta": 92.26, "gamma": 102.87}, "sites": [["Zr", "2i", 0.2199, 0.4265, 0.3356], ["C", "2i", 0.0645, 0.8766, 0.7606], ["C", "2i", 0.083, 0.2945, 0.0643], ["C", "2i", 0.0909, 0.7377, 0.8496], ["C", "2i", 0.1262, 0.0724, 0.2092], ["C", "2i", 0.2188, 0.1796, 0.1022], ["H", "2i", 0.1105, 0.3907, 0.9843], ["H", "2i", 0.1719, 0.9346, 0.6843], ["H", "2i", 0.1913, 0.9702, 0.2593], ["H", "2i", 0.2219, 0.6703, 0.8517], ["H", "2i", 0.3673, 0.1755, 0.0572], ["Br", "2i", 0.0425, 0.322, 0.5987], ["Br", "2i", 0.4357, 0.6779, 0.1919], ["Br", "2i", 0.4684, 0.7241, 0.5783]], "relaxed_in": "r²SCAN+rVV10", "starting_structure": "a measured one from the Crystallography Open Database"}, "values": {"net_doping_per_cm3": [1e+18, 1e+19, 1e+20, 1e+21], "seebeck_coefficient_microvolt_per_K": {"300 K": [598, 400, 211, 69], "600 K": [685, 487, 291, 104], "900 K": [726, 527, 329, 134]}, "seebeck_coefficient_with_scattering_by_density_of_states_microvolt_per_K": {"300 K": [534, 337, 146, 7], "600 K": [624, 425, 229, 51], "900 K": [675, 477, 280, 91]}, "seebeck_coefficient_by_axis_microvolt_per_K": {"best conducting": {"300 K": [588, 391, 204, 90], "600 K": [696, 498, 304, 118], "900 K": [736, 537, 339, 140]}, "second": {"300 K": [608, 411, 220, 44], "600 K": [674, 476, 277, 87], "900 K": [715, 516, 319, 129]}, "third": {"300 K": [607, 409, 217, 43], "600 K": [675, 476, 278, 83], "900 K": [714, 516, 318, 125]}}, "conductivity_over_relaxation_time_1e18_per_ohm_m_s": {"300 K": [0.011, 0.11, 1.1, 6.8], "600 K": [0.0071, 0.071, 0.69, 5.0], "900 K": [0.0049, 0.049, 0.48, 3.7]}, "conductivity_over_relaxation_time_by_axis_1e18_per_ohm_m_s": {"best conducting": {"300 K": [0.017, 0.17, 1.6, 11], "600 K": [0.011, 0.11, 1.0, 8.3], "900 K": [0.0077, 0.077, 0.75, 6.3]}, "second": {"300 K": [0.011, 0.11, 1.0, 5.8], "600 K": [0.0069, 0.069, 0.66, 4.2], "900 K": [0.0045, 0.045, 0.43, 3.2]}, "third": {"300 K": [0.0062, 0.062, 0.59, 3.5], "600 K": [0.0039, 0.039, 0.37, 2.4], "900 K": [0.0025, 0.025, 0.24, 1.8]}}, "fermi_level_below_the_valence_band_top_eV": {"300 K": [-0.12, -0.06, 0.01, 0.11], "600 K": [-0.3, -0.18, -0.06, 0.09], "900 K": [-0.51, -0.34, -0.15, 0.05]}, "conductivity_mass_in_electron_masses": {"300 K": [2.5, 2.5, 2.7, 4.2], "600 K": [3.9, 4.0, 4.1, 5.7], "900 K": [5.7, 5.8, 5.9, 7.5]}, "seebeck_mass_in_electron_masses": {"300 K": [2.2, 2.2, 2.3, 2.4], "600 K": [2.2, 2.2, 2.2, 1.9], "900 K": [2.0, 2.0, 2.0, 1.7]}, "highest_power_factor_over_relaxation_time_1e10_W_per_m_K2_s": {"300 K": 5.2, "600 K": 7.6, "900 K": 7.9}, "doping_at_that_power_factor_per_cm3": {"300 K": 2e+20, "600 K": 4e+20, "900 K": 5e+20}, "seebeck_coefficient_at_that_power_factor_microvolt_per_K": {"300 K": 156, "600 K": 186, "900 K": 192}, "gap_of_these_bands_eV": 3.33}, "ground_state": {"method": "r²SCAN+rVV10", "program": "dft", "energy_above_hull_meV_per_atom": 88, "magnetic_order": "none"}, "notes_on_the_results": {"notes": ["The bands are r²SCAN's, corrected by a fit to HSE06's own levels at 37 k-points. Near the edges the fit misses a point that is left out of it by about 2 meV, on average.", "The bands have a gap of 3.33 eV, against a gap of 2.58 eV in r²SCAN with spin–orbit coupling.", "Within 0.3 eV of their top, the valence bands have maxima at the zone-boundary point k = (0, 0.5, −0.5) (one valley) and at Γ (one valley, 0.29 eV lower). Here k is in the reciprocal axes of the conventional cell. Valleys with a barrier of under 15 meV between them count as one. Where two bands cross, the interpolation can make the crossing look like a valley.", "The sums count the calculated bands' states within 1.2 eV of the band edges, with BoltzTraP2's limit on the Fermi function's argument (fd._FD_XMAX) set to 60. For the second set, our script finds the mean squared velocity at each energy in bins of 0.005 meV, on up to eight randomly shifted k-meshes.", "BoltzTraP2 interpolated the bands from 603 k-points that symmetry leaves distinct, and misses further points near the edges by about 1 meV. The crystal's lattice planes lie up to 8.9 Å apart, so each k-point near a band edge was put on a line of 16 across the zone, at right angles to those planes. As a check, the sums were repeated with lines of half as many, and with a Fourier series that is smoother from one line to the next, each time with other random shifts. That changes the given tables of Seebeck coefficients and conductivities by 2% or less, with a coefficient's size taken as at least 86 μV/K and at most 500."]}, "run_times": {"this_property": ["r²SCAN single point, 2 runs (28 atoms): 5 s (30 k-points) and 12 s (100 k-points) on 16 vCPUs (AMD EPYC).", "r²SCAN single point with band energies, 3 runs (28 atoms, 30 k-points): from 7 s (bands at 15 k-points) to 14 s (bands at 114 k-points) on 16 vCPUs (AMD EPYC), summing to 30 s.", "r²SCAN+SOC single point with band energies, 4 runs (28 atoms, 30 k-points): from 17 s (bands at 7 k-points) to 35 s (bands at 51 k-points) on 16 vCPUs (AMD EPYC), summing to 1.8 min.", "Gaussian-process model of a hybrid's correction to the bands, 3 runs: 1 s each on 4 vCPUs (Intel Xeon), summing to 3 s.", "HSE06+SOC single point with band energies, 2 runs (28 atoms, 12 k-points, light settings): 1.8 min (bands at 12 k-points) and 2.5 min (bands at 18 k-points) on 16 vCPUs (AMD EPYC).", "r²SCAN+SOC single point with band energies, 5 runs (28 atoms, 30 k-points): from 1.9 min (bands at 106 k-points) to 4.7 min (bands at 107 k-points) on 16 vCPUs (Intel Xeon), summing to 13 min.", "BoltzTraP2, band interpolation and Boltzmann transport, 3 runs (28 atoms, 11 bands): from 9 s (303 irreducible k-points) to 16 s (603 irreducible k-points) on 4 vCPUs (AMD EPYC), summing to 40 s.", "BoltzTraP2, band interpolation and search for valleys (28 atoms, 11 bands, 78 irreducible k-points): 2 s on 4 vCPUs (AMD EPYC).", "Together these used 5.3 vCPU-hours."]}}